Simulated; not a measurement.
{"material": "Ti₂Ga on Ge(110)", "family": "metallic compounds on silicon and germanium", "design": {"semiconductor": "Ge", "face": "(110)", "contact": "Ti2Ga"}, "name": "Ti₂Ga on Ge(110)", "semiconductor": "Ge", "semiconductor_face": "(110)", "contact": "Ti2Ga", "contact_structure": "relaxed from COD 1522382", "contact_space_group": "P6_3/mmc", "spin": "none, so any magnetic order is left out", "terminating_element": null, "segregated_element": null, "method": "Periodic cells of alternating semiconductor and contact, each with two interfaces and its own orientation of the contact, which takes the strain. The learned potential PET-MAD chose each cell's endings and arrangement. Our DFT code then relaxed all but the semiconductor's middle in r²SCAN (PAW, 480 eV). A barrier joins r²SCAN's Fermi level to the bulk's HSE06 band edges through the electrostatic potential in that middle, with spin–orbit coupling in the valence edge. It and the interface energy are means of the cell's two interfaces. The interface energy is against the bulk semiconductor and the strained contact, whose strain energy is the learned potential's, at the chemical potentials given, which are in the middle of any range that is left free, and against the pure element for any added atoms. That with no reservoir has each cell at the potentials that favour it least, of those that the two crystals allow. A relaxation has settled once its forces are under 0.12 eV/Å and the next step promises under 0.03 eV, or once they are under 0.35 eV/Å and two steps have gained under 0.03 eV.", "check_against_measurements": {"summary": "This method failed its comparison with measurements on such contacts. Against published barriers of 12 compound contacts on Si and Ge, half of them sputtered nitrides and most with one reading, it was 0.30 eV off (root mean square). The difference between two contacts was 0.36 eV off, which is worse than the 0.26 eV of predicting none, and had the right sign in only 7 of 18 pairs that differ by 0.2 eV or more. Three of the nitrides, including the worst miss, had an amorphous layer at the interface, which the calculation lacks, but it fails without them too. SiGe and interface energies are unchecked. So these values are this method's, and aren't known to be a real contact's.", "properties": {}}, "known_limit": "In the comparison with measurements, six of the seven contacts on Ge whose electron barriers were calculated under 0.35 eV measure 0.49 to 0.60 eV. So a low calculated electron barrier on Ge, or a high one for holes, is probably not a real contact's.", "notes": ["every interface is clean and at 0 K; the search lets the outer 3 to 4 Å of each crystal mix, which for a reactive metal can take up most or all of the contact, as that may be only 11 Å thick", "the search is short and can miss the lowest arrangement, and the barriers have no image lowering or band bending", "the k-mesh is shifted to leave out the zone's centre, so states at a band's very edge aren't sampled; a negative barrier means that the Fermi level lies in the band, and its size is rough", "VASP supplied the band edges' small steps from the k-mesh to the true extrema, and the spin–orbit shift"], "caution": "Some of these results are doubtful; see the notes after them.", "electron_barrier_eV": 0.48, "hole_barrier_eV": 0.17, "hse06_band_gap_eV": 0.65, "interface_energy_J_per_m2": 0.44, "interface_energy_with_no_reservoir_J_per_m2": 0.78, "values_are": "means over the cells", "cells_without_a_result": 0, "barrier_standard_error_eV": 0.08, "barrier_standard_error_is": "from the 0.14 eV by which such a contact's cells usually scatter", "chemical_potentials_against_the_elements_eV": {"Ge": 0.0, "Ti": -0.35, "Ga": -0.69}, "cells": [{"contact_face": "(10-11)", "contact_strains_percent": [2.9, -2.3], "area_angstrom2": 91.1, "formula": "Ga24Ge99Ti61", "electron_barrier_eV": 0.53, "hole_barrier_eV": 0.12, "interface_energy_J_per_m2": 0.43, "depth_of_the_deepest_atom_whose_bonding_differs_from_the_bulks_angstrom": 3.9, "k_mesh": [4, 2, 1], "largest_force_eV_per_angstrom": 0.08, "relaxation_settled": true, "thickest_mixed_layer_angstrom": 1.8, "contact_atoms": 85, "contact_atoms_over_3.6_angstrom_from_the_semiconductors": 50, "structure_from_the_learned_potential": {"lattice_angstrom": [[4.013, 5.676, 0.0], [-12.04, 5.676, 0.0], [-1.087, -0.647, 39.319]], "species": ["Ti", "Ti", "Ti", "Ga", "Ga", "Ga", "Ti", "Ti", "Ti", "Ga", "Ga", "Ga", "Ti", "Ti", "Ti", "Ti", "Ti", "Ti", "Ti", "Ti", "Ti", "Ge", "Ge", "Ge", "Ge", "Ge", "Ti", "Ti", "Ge", "Ge", "Ge", "Ge", "Ge", "Ge", "Ge", "Ge", "Ge", "Ge", "Ge", "Ge", "Ge", "Ge", "Ge", "Ge", "Ge", "Ge", "Ge", "Ge", "Ge", "Ge", "Ge", "Ge", "Ge", "Ge", "Ge", "Ge", "Ge", "Ge", "Ge", "Ge", "Ge", "Ge", "Ge", "Ge", "Ge", "Ge", "Ge", "Ge", "Ge", "Ge", "Ge", "Ge", "Ge", "Ge", "Ge", "Ge", "Ge", "Ge", "Ge", "Ge", "Ge", "Ge", "Ge", "Ge", "Ge", "Ge", "Ge", "Ge", "Ge", "Ge", "Ge", "Ge", "Ge", "Ge", "Ge", "Ge", "Ge", "Ge", "Ge", "Ge", "Ge", "Ge", "Ge", "Ge", "Ge", "Ge", "Ge", "Ge", "Ge", "Ge", "Ge", "Ge", "Ge", "Ti", "Ge", "Ti", "Ge", "Ge", "Ge", "Ge", "Ge", "Ge", "Ge", "Ge", "Ti", "Ti", "Ti", "Ti", "Ti", "Ti", "Ti", "Ti", "Ti", "Ga", "Ga", "Ga", "Ti", "Ti", "Ti", "Ga", "Ga", "Ga", "Ti", "Ti", "Ti", "Ti", "Ti", "Ti", "Ti", "Ti", "Ti", "Ga", "Ga", "Ga", "Ti", "Ti", "Ti", "Ga", "Ga", "Ga", "Ti", "Ti", "Ti", "Ti", "Ti", "Ti", "Ti", "Ti", "Ti", "Ga", "Ga", "Ga", "Ti", "Ti", "Ti", "Ga", "Ga", "Ga", "Ti", "Ti", "Ti", "Ti", "Ti", "Ti"], "cartesian_positions_angstrom": [[0.467, 4.266, -16.776], [-8.815, 6.181, -16.781], [-2.172, 8.0, -16.686], [1.282, 1.966, -15.792], [-4.072, 9.558, -15.725], [-1.447, 5.68, -15.554], [-6.878, 10.392, -15.521], [-4.206, 6.577, -15.457], [-1.584, 2.775, -15.435], [-4.467, 3.592, -15.247], [2.236, 5.501, -15.249], [-7.045, 7.443, -15.183], [-8.956, 8.95, -14.192], [-6.311, 5.142, -14.13], [0.449, 7.063, -14.095], [0.277, 3.879, -13.884], [-9.166, 6.033, -13.898], [0.013, 0.991, -13.733], [-5.336, 8.766, -13.568], [-2.897, 4.595, -13.456], [-2.29, 7.874, -13.227], [-4.544, 6.528, -12.823], [-1.709, 2.446, -12.553], [-7.236, 10.174, -12.583], [-0.786, 5.709, -12.385], [-10.179, 8.082, -12.204], [-7.38, 7.314, -12.221], [2.022, 5.354, -12.13], [-7.773, 4.527, -12.081], [-5.002, 4.024, -11.802], [-2.093, 7.15, -10.407], [-8.037, 11.206, -10.184], [-1.913, 1.598, -10.137], [-5.973, 7.229, -10.038], [0.064, 5.814, -10.028], [-4.107, 5.592, -9.987], [-10.082, 7.036, -10.014], [-7.988, 5.691, -9.92], [-2.018, 8.41, -8.133], [0.017, 4.307, -8.066], [-8.048, 9.936, -8.051], [-1.983, 2.879, -8.026], [1.988, 2.835, -8.034], [-6.027, 8.548, -7.993], [-4.054, 4.203, -7.987], [-7.989, 4.215, -7.972], [-6.02, 7.095, -6.02], [-2.007, 7.095, -6.02], [-10.033, 7.095, -6.02], [-2.007, 1.419, -6.02], [-8.027, 5.676, -6.02], [-4.013, 5.676, -6.02], [0.0, 0.0, -6.02], [0.0, 5.676, -6.02], [-8.027, 4.257, -4.013], [-4.013, 4.257, -4.013], [-8.027, 9.932, -4.013], [0.0, 4.257, -4.013], [-6.02, 8.514, -4.013], [-6.02, 2.838, -4.013], [2.007, 2.838, -4.013], [-2.007, 2.838, -4.013], [-6.02, 7.095, -2.007], [-2.007, 7.095, -2.007], [-10.033, 7.095, -2.007], [-2.007, 1.419, -2.007], [-8.027, 5.676, -2.007], [-4.013, 5.676, -2.007], [0.0, 0.0, -2.007], [0.0, 5.676, -2.007], [-8.027, 4.257, 0.0], [-4.013, 4.257, 0.0], [-8.027, 9.932, 0.0], [0.0, 4.257, 0.0], [-6.02, 8.514, 0.0], [-6.02, 2.838, 0.0], [2.007, 2.838, 0.0], [-2.007, 2.838, 0.0], [-6.02, 7.095, 2.007], [-2.007, 7.095, 2.007], [-10.033, 7.095, 2.007], [-2.007, 1.419, 2.007], [-8.027, 5.676, 2.007], [-4.013, 5.676, 2.007], [0.0, 0.0, 2.007], [0.0, 5.676, 2.007], [-8.027, 4.257, 4.013], [-4.013, 4.257, 4.013], [-8.027, 9.932, 4.013], [0.0, 4.257, 4.013], [-6.02, 8.514, 4.013], [-6.02, 2.838, 4.013], [2.007, 2.838, 4.013], [-2.007, 2.838, 4.013], [-6.02, 7.095, 6.02], [-2.007, 7.095, 6.02], [-10.033, 7.095, 6.02], [-2.007, 1.419, 6.02], [-8.027, 5.676, 6.02], [-4.013, 5.676, 6.02], [0.0, 0.0, 6.02], [0.0, 5.676, 6.02], [-3.999, 4.176, 7.96], [-8.084, 9.93, 8.012], [1.924, 2.9, 7.93], [-7.923, 4.339, 8.132], [-0.062, 4.369, 8.071], [-10.304, 7.12, 9.865], [-2.062, 2.679, 8.125], [-2.009, 8.427, 8.251], [-6.168, 8.292, 8.23], [-3.499, 6.079, 9.491], [3.582, 5.835, 9.858], [-5.715, 10.192, 9.975], [-6.864, 6.205, 9.647], [-0.398, 2.805, 10.071], [-8.547, 6.52, 11.429], [0.77, 4.808, 11.09], [-1.641, 8.298, 10.949], [-1.868, 5.283, 11.148], [-2.432, 2.447, 11.624], [-4.315, 8.514, 11.084], [-5.105, 5.965, 11.494], [-7.744, 9.886, 11.666], [-6.591, 7.846, 12.45], [2.594, 5.973, 12.401], [-4.133, 3.964, 12.62], [-0.364, 6.667, 12.794], [-7.099, 4.557, 12.699], [-9.95, 8.489, 12.52], [-0.611, 3.683, 13.064], [-9.965, 5.396, 13.18], [-3.142, 7.26, 13.022], [0.245, 1.396, 14.118], [-4.995, 8.844, 14.231], [-2.442, 5.104, 14.319], [-2.607, 2.197, 14.391], [-8.002, 9.73, 14.308], [-5.282, 5.935, 14.311], [1.28, 4.942, 14.553], [-8.07, 6.813, 14.54], [-5.459, 2.987, 14.66], [-7.352, 4.526, 15.684], [-10.017, 8.286, 15.598], [-0.642, 6.378, 15.702], [-10.165, 5.343, 15.971], [-0.82, 3.441, 15.968], [-3.503, 7.191, 15.99], [-6.369, 8.036, 16.204], [-0.98, 0.481, 16.191], [-3.727, 4.22, 16.304], [-8.257, 9.536, 17.226], [-2.887, 1.942, 17.283], [-5.594, 5.765, 17.274], [0.962, 4.69, 17.509], [-5.762, 2.778, 17.558], [-8.411, 6.598, 17.516], [-4.558, 9.298, 17.809], [0.803, 1.76, 17.774], [-1.897, 5.512, 17.828], [-10.49, 5.121, 18.819], [-1.128, 3.217, 18.855], [-3.807, 6.997, 18.873], [2.726, 5.942, 19.092], [-3.972, 4.048, 19.16], [-6.635, 7.84, 19.103], [-9.468, 8.683, 19.372], [-0.129, 6.769, 19.4], [-6.794, 4.874, 19.399], [0.643, 4.468, 20.419], [-2.044, 8.245, 20.474], [-8.7, 6.381, 20.404], [-2.212, 5.304, 20.755], [-4.857, 9.096, 20.72], [0.497, 1.528, 20.677], [-7.683, 9.938, 20.948], [-2.366, 2.349, 20.971], [-5.023, 6.139, 21.002], [2.422, 5.727, 21.985], [-4.252, 3.844, 22.053], [-6.92, 7.645, 22.015], [-0.433, 6.542, 22.3], [-7.102, 4.68, 22.286], [-9.776, 8.466, 22.249]]}, "structure_relaxed_in_r2scan": {"lattice_angstrom": [[4.013, 5.676, 0.0], [-12.04, 5.676, 0.0], [-1.078, -0.626, 39.277]], "species": ["Ti", "Ti", "Ti", "Ga", "Ga", "Ga", "Ti", "Ti", "Ti", "Ga", "Ga", "Ga", "Ti", "Ti", "Ti", "Ti", "Ti", "Ti", "Ti", "Ti", "Ti", "Ge", "Ge", "Ge", "Ge", "Ge", "Ti", "Ti", "Ge", "Ge", "Ge", "Ge", "Ge", "Ge", "Ge", "Ge", "Ge", "Ge", "Ge", "Ge", "Ge", "Ge", "Ge", "Ge", "Ge", "Ge", "Ge", "Ge", "Ge", "Ge", "Ge", "Ge", "Ge", "Ge", "Ge", "Ge", "Ge", "Ge", "Ge", "Ge", "Ge", "Ge", "Ge", "Ge", "Ge", "Ge", "Ge", "Ge", "Ge", "Ge", "Ge", "Ge", "Ge", "Ge", "Ge", "Ge", "Ge", "Ge", "Ge", "Ge", "Ge", "Ge", "Ge", "Ge", "Ge", "Ge", "Ge", "Ge", "Ge", "Ge", "Ge", "Ge", "Ge", "Ge", "Ge", "Ge", "Ge", "Ge", "Ge", "Ge", "Ge", "Ge", "Ge", "Ge", "Ge", "Ge", "Ge", "Ge", "Ge", "Ge", "Ge", "Ge", "Ge", "Ti", "Ge", "Ti", "Ge", "Ge", "Ge", "Ge", "Ge", "Ge", "Ge", "Ge", "Ti", "Ti", "Ti", "Ti", "Ti", "Ti", "Ti", "Ti", "Ti", "Ga", "Ga", "Ga", "Ti", "Ti", "Ti", "Ga", "Ga", "Ga", "Ti", "Ti", "Ti", "Ti", "Ti", "Ti", "Ti", "Ti", "Ti", "Ga", "Ga", "Ga", "Ti", "Ti", "Ti", "Ga", "Ga", "Ga", "Ti", "Ti", "Ti", "Ti", "Ti", "Ti", "Ti", "Ti", "Ti", "Ga", "Ga", "Ga", "Ti", "Ti", "Ti", "Ga", "Ga", "Ga", "Ti", "Ti", "Ti", "Ti", "Ti", "Ti"], "cartesian_positions_angstrom": [[0.495, 4.266, -16.791], [-8.843, 6.18, -16.765], [-2.164, 8.027, -16.669], [1.258, 1.969, -15.776], [-4.089, 9.56, -15.714], [-1.428, 5.685, -15.635], [-6.865, 10.394, -15.526], [-4.205, 6.576, -15.484], [-1.585, 2.818, -15.462], [-4.435, 3.63, -15.279], [2.225, 5.545, -15.213], [-7.057, 7.437, -15.157], [-8.991, 8.958, -14.202], [-6.302, 5.112, -14.143], [0.353, 7.078, -14.119], [0.224, 3.887, -13.925], [-9.192, 5.996, -13.908], [0.024, 1.032, -13.678], [-5.322, 8.756, -13.546], [-2.819, 4.661, -13.529], [-2.296, 7.874, -13.013], [-4.541, 6.49, -12.853], [-1.761, 2.511, -12.589], [-7.234, 10.168, -12.587], [-0.748, 5.722, -12.307], [-10.146, 8.102, -12.198], [-7.35, 7.306, -12.196], [2.037, 5.446, -12.152], [-7.756, 4.53, -12.066], [-4.944, 4.092, -11.782], [-2.135, 7.154, -10.314], [-8.017, 11.192, -10.202], [-1.94, 1.557, -10.135], [-5.969, 7.26, -10.025], [0.021, 5.841, -9.946], [-4.131, 5.617, -9.913], [-10.094, 7.058, -9.998], [-7.991, 5.717, -9.927], [-2.038, 8.418, -8.109], [0.017, 4.281, -8.053], [-8.044, 9.949, -8.052], [-1.992, 2.859, -8.03], [2.002, 2.837, -8.019], [-6.031, 8.563, -7.981], [-4.064, 4.185, -7.962], [-7.997, 4.237, -7.975], [-6.02, 7.095, -6.02], [-2.007, 7.095, -6.02], [-10.033, 7.095, -6.02], [-2.007, 1.419, -6.02], [-8.027, 5.676, -6.02], [-4.013, 5.676, -6.02], [0.0, 0.0, -6.02], [0.0, 5.676, -6.02], [-8.027, 4.257, -4.013], [-4.013, 4.257, -4.013], [-8.027, 9.932, -4.013], [0.0, 4.257, -4.013], [-6.02, 8.514, -4.013], [-6.02, 2.838, -4.013], [2.007, 2.838, -4.013], [-2.007, 2.838, -4.013], [-6.02, 7.095, -2.007], [-2.007, 7.095, -2.007], [-10.033, 7.095, -2.007], [-2.007, 1.419, -2.007], [-8.027, 5.676, -2.007], [-4.013, 5.676, -2.007], [0.0, 0.0, -2.007], [0.0, 5.676, -2.007], [-8.027, 4.257, 0.0], [-4.013, 4.257, 0.0], [-8.027, 9.932, 0.0], [0.0, 4.257, 0.0], [-6.02, 8.514, 0.0], [-6.02, 2.838, 0.0], [2.007, 2.838, 0.0], [-2.007, 2.838, 0.0], [-6.02, 7.095, 2.007], [-2.007, 7.095, 2.007], [-10.033, 7.095, 2.007], [-2.007, 1.419, 2.007], [-8.027, 5.676, 2.007], [-4.013, 5.676, 2.007], [0.0, 0.0, 2.007], [0.0, 5.676, 2.007], [-8.027, 4.257, 4.013], [-4.013, 4.257, 4.013], [-8.027, 9.932, 4.013], [0.0, 4.257, 4.013], [-6.02, 8.514, 4.013], [-6.02, 2.838, 4.013], [2.007, 2.838, 4.013], [-2.007, 2.838, 4.013], [-6.02, 7.095, 6.02], [-2.007, 7.095, 6.02], [-10.033, 7.095, 6.02], [-2.007, 1.419, 6.02], [-8.027, 5.676, 6.02], [-4.013, 5.676, 6.02], [0.0, 0.0, 6.02], [0.0, 5.676, 6.02], [-3.994, 4.16, 7.946], [-8.07, 9.939, 8.005], [1.939, 2.904, 7.91], [-7.898, 4.38, 8.152], [-0.028, 4.382, 8.105], [-10.301, 7.121, 9.831], [-2.07, 2.67, 8.124], [-2.008, 8.454, 8.241], [-6.143, 8.266, 8.233], [-3.494, 6.005, 9.504], [3.586, 5.829, 9.826], [-5.794, 10.161, 9.908], [-6.938, 6.268, 9.618], [-0.403, 2.74, 10.037], [-8.616, 6.469, 11.418], [0.719, 4.835, 11.025], [-1.691, 8.33, 10.933], [-1.89, 5.242, 11.185], [-2.465, 2.445, 11.557], [-4.376, 8.493, 11.053], [-5.173, 5.939, 11.434], [-7.759, 9.88, 11.684], [-6.627, 7.825, 12.407], [2.571, 5.975, 12.332], [-4.108, 3.988, 12.561], [-0.371, 6.684, 12.749], [-7.136, 4.532, 12.708], [-9.961, 8.5, 12.437], [-0.622, 3.648, 13.013], [-9.946, 5.348, 13.215], [-3.187, 7.216, 12.939], [0.248, 1.366, 14.052], [-5.009, 8.782, 14.201], [-2.446, 5.093, 14.294], [-2.589, 2.196, 14.339], [-7.992, 9.724, 14.315], [-5.28, 5.916, 14.265], [1.277, 4.937, 14.498], [-8.067, 6.805, 14.541], [-5.449, 2.991, 14.596], [-7.338, 4.507, 15.651], [-10.016, 8.285, 15.566], [-0.634, 6.381, 15.655], [-10.149, 5.325, 15.965], [-0.802, 3.427, 15.915], [-3.489, 7.198, 15.941], [-6.357, 8.034, 16.204], [-0.971, 0.479, 16.16], [-3.72, 4.221, 16.276], [-8.263, 9.529, 17.204], [-2.871, 1.94, 17.23], [-5.588, 5.757, 17.24], [0.963, 4.687, 17.469], [-5.759, 2.776, 17.506], [-8.409, 6.59, 17.478], [-4.549, 9.305, 17.793], [0.811, 1.758, 17.742], [-1.88, 5.522, 17.793], [-10.485, 5.122, 18.792], [-1.121, 3.218, 18.805], [-3.809, 6.995, 18.822], [2.73, 5.947, 19.059], [-3.963, 4.058, 19.108], [-6.638, 7.854, 19.09], [-9.474, 8.695, 19.346], [-0.11, 6.805, 19.355], [-6.792, 4.896, 19.375], [0.639, 4.492, 20.358], [-2.052, 8.253, 20.418], [-8.711, 6.386, 20.369], [-2.183, 5.327, 20.712], [-4.862, 9.101, 20.698], [0.486, 1.54, 20.655], [-7.684, 9.95, 20.916], [-2.349, 2.362, 20.93], [-5.02, 6.176, 20.962], [2.42, 5.731, 21.94], [-4.253, 3.869, 21.948], [-6.934, 7.652, 21.979], [-0.442, 6.571, 22.238], [-7.105, 4.703, 22.254], [-9.772, 8.493, 22.211]]}}, {"contact_face": "(0001)", "contact_strains_percent": [2.9, 0.9], "area_angstrom2": 91.1, "formula": "Ga25Ge99Ti59", "electron_barrier_eV": 0.44, "hole_barrier_eV": 0.21, "interface_energy_J_per_m2": 0.44, "rough_electron_barriers_at_the_semiconductors_upper_and_lower_faces_from_the_field_in_its_middle_eV": [0.27, 0.62], "depth_of_the_deepest_atom_whose_bonding_differs_from_the_bulks_angstrom": 4.1, "k_mesh": [4, 2, 1], "largest_force_eV_per_angstrom": 0.1, "relaxation_settled": true, "thickest_mixed_layer_angstrom": 4.5, "contact_atoms": 84, "contact_atoms_over_3.6_angstrom_from_the_semiconductors": 46, "structure_from_the_learned_potential": {"lattice_angstrom": [[-8.027, 0.0, 0.0], [-4.013, -11.351, 0.0], [1.664, 0.295, 39.346]], "species": ["Ti", "Ti", "Ti", "Ti", "Ti", "Ga", "Ti", "Ga", "Ge", "Ga", "Ti", "Ti", "Ga", "Ti", "Ga", "Ge", "Ti", "Ti", "Ti", "Ti", "Ge", "Ti", "Ti", "Ge", "Ge", "Ge", "Ge", "Ti", "Ge", "Ge", "Ge", "Ge", "Ge", "Ge", "Ti", "Ge", "Ge", "Ge", "Ge", "Ge", "Ge", "Ge", "Ge", "Ge", "Ge", "Ge", "Ge", "Ge", "Ge", "Ge", "Ge", "Ge", "Ge", "Ge", "Ge", "Ge", "Ge", "Ge", "Ge", "Ge", "Ge", "Ge", "Ge", "Ge", "Ge", "Ge", "Ge", "Ge", "Ge", "Ge", "Ge", "Ge", "Ge", "Ge", "Ge", "Ge", "Ge", "Ge", "Ge", "Ge", "Ge", "Ge", "Ge", "Ge", "Ge", "Ge", "Ge", "Ge", "Ge", "Ge", "Ge", "Ge", "Ge", "Ge", "Ge", "Ge", "Ge", "Ge", "Ge", "Ge", "Ge", "Ge", "Ge", "Ge", "Ge", "Ge", "Ge", "Ge", "Ge", "Ge", "Ge", "Ge", "Ge", "Ge", "Ge", "Ti", "Ge", "Ge", "Ti", "Ge", "Ge", "Ti", "Ge", "Ge", "Ti", "Ti", "Ti", "Ti", "Ti", "Ti", "Ga", "Ti", "Ti", "Ti", "Ga", "Ga", "Ga", "Ga", "Ti", "Ti", "Ti", "Ti", "Ti", "Ga", "Ga", "Ga", "Ga", "Ga", "Ti", "Ti", "Ti", "Ti", "Ti", "Ti", "Ti", "Ti", "Ti", "Ti", "Ti", "Ti", "Ti", "Ti", "Ti", "Ga", "Ga", "Ga", "Ga", "Ga", "Ti", "Ti", "Ti", "Ti", "Ti", "Ga", "Ga", "Ga", "Ga", "Ga", "Ti", "Ti", "Ti", "Ti", "Ti"], "cartesian_positions_angstrom": [[-3.169, -7.172, -15.551], [-7.087, -5.078, -15.457], [-7.241, -0.443, -15.414], [-7.349, -9.747, -15.41], [-3.253, -2.539, -15.398], [-8.716, -7.607, -14.38], [-9.625, -4.87, -14.348], [-4.298, -4.939, -14.334], [-4.966, -10.033, -14.181], [-8.715, -2.454, -14.158], [-5.693, -7.443, -14.231], [-6.039, -2.831, -14.085], [-4.919, -0.332, -14.009], [-10.527, -9.374, -13.775], [-2.478, -0.572, -13.488], [-7.623, -6.066, -12.921], [-3.04, -6.514, -12.578], [-3.139, -3.205, -12.618], [-7.259, -9.351, -12.627], [-7.32, -0.583, -12.473], [-4.706, -8.427, -12.017], [-5.496, -5.127, -12.078], [-7.907, -3.778, -11.894], [-5.464, -2.353, -11.537], [-9.434, -10.393, -11.605], [-1.386, -1.789, -11.405], [-9.166, -7.885, -11.615], [-3.496, -0.518, -10.821], [-4.493, -11.298, -10.068], [-6.214, -9.576, -10.194], [-3.919, -5.865, -10.1], [-2.037, -4.19, -10.189], [-8.04, -5.774, -10.076], [-5.975, -4.229, -9.768], [-10.035, -11.852, -9.611], [-10.05, -8.865, -8.288], [-3.903, -1.216, -8.171], [-6.037, -8.446, -8.026], [-3.914, -7.201, -8.016], [-8.105, -1.415, -8.004], [-2.056, -2.882, -8.065], [-8.145, -7.192, -8.008], [-5.938, -2.72, -7.902], [-10.033, -9.932, -6.02], [-6.02, -9.932, -6.02], [-6.02, -4.257, -6.02], [-2.007, -4.257, -6.02], [-8.027, -5.676, -6.02], [-4.013, -5.676, -6.02], [-8.027, -11.351, -6.02], [-4.013, -11.351, -6.02], [-8.027, -7.095, -4.013], [-4.013, -7.095, -4.013], [-4.013, -1.419, -4.013], [-8.027, -1.419, -4.013], [-6.02, -2.838, -4.013], [-2.007, -2.838, -4.013], [-6.02, -8.514, -4.013], [-10.033, -8.514, -4.013], [-6.02, -4.257, -2.007], [-2.007, -4.257, -2.007], [-6.02, -9.932, -2.007], [-10.033, -9.932, -2.007], [-8.027, -11.351, -2.007], [-4.013, -11.351, -2.007], [-4.013, -5.676, -2.007], [-8.027, -5.676, -2.007], [-4.013, -1.419, 0.0], [-8.027, -1.419, 0.0], [-4.013, -7.095, 0.0], [-8.027, -7.095, 0.0], [-6.02, -8.514, 0.0], [-10.033, -8.514, 0.0], [-2.007, -2.838, 0.0], [-6.02, -2.838, 0.0], [-6.02, -9.932, 2.007], [-10.033, -9.932, 2.007], [-2.007, -4.257, 2.007], [-6.02, -4.257, 2.007], [-4.013, -5.676, 2.007], [-8.027, -5.676, 2.007], [-4.013, -11.351, 2.007], [-8.027, -11.351, 2.007], [-4.013, -7.095, 4.013], [-8.027, -7.095, 4.013], [-8.027, -1.419, 4.013], [-4.013, -1.419, 4.013], [-2.007, -2.838, 4.013], [-6.02, -2.838, 4.013], [-10.033, -8.514, 4.013], [-6.02, -8.514, 4.013], [-2.007, -4.257, 6.02], [-6.02, -4.257, 6.02], [-10.033, -9.932, 6.02], [-6.02, -9.932, 6.02], [-4.013, -11.351, 6.02], [-8.027, -11.351, 6.02], [-8.027, -5.676, 6.02], [-4.013, -5.676, 6.02], [-8.052, -1.527, 7.94], [-8.012, -7.127, 7.988], [-3.968, -7.093, 8.029], [-5.973, -2.857, 8.035], [-10.012, -8.531, 8.037], [-4.032, -1.384, 8.085], [-5.988, -8.512, 8.057], [-2.069, -2.883, 8.098], [-0.158, 0.004, 9.794], [-8.166, -5.76, 9.998], [-5.802, -4.288, 10.038], [-10.098, -9.971, 10.041], [-3.836, -5.756, 10.102], [-6.2, -9.787, 10.152], [-4.051, -0.08, 10.22], [-1.951, -3.924, 10.368], [-7.586, -3.947, 11.74], [-4.435, -7.382, 11.929], [-7.708, -1.314, 11.971], [-4.192, -10.084, 11.986], [-5.33, -2.342, 12.104], [-10.06, -8.484, 12.135], [-10.104, -5.875, 12.263], [-7.452, -6.57, 12.341], [-2.656, -0.444, 12.49], [-6.426, -9.05, 12.768], [-9.41, -11.134, 12.783], [-5.237, -4.835, 12.967], [-1.658, -2.891, 12.908], [-8.544, -8.326, 14.194], [-0.613, -0.311, 14.306], [-6.94, -2.655, 14.337], [-3.992, -2.071, 14.339], [-8.268, -4.993, 14.359], [-3.784, -7.088, 14.414], [-2.945, -4.583, 14.475], [-10.98, -9.606, 14.441], [-6.359, -6.866, 14.629], [-7.418, -10.76, 14.652], [-5.518, -9.2, 15.639], [-5.696, -0.258, 15.68], [-5.455, -4.604, 15.723], [-1.484, -2.53, 15.762], [-9.594, -6.868, 16.009], [-4.248, -2.403, 17.084], [-0.238, -0.164, 17.045], [-8.255, -9.256, 16.981], [-4.252, -6.949, 17.097], [-8.21, -4.679, 17.106], [-6.905, -2.432, 17.086], [-2.86, -0.205, 17.094], [-10.941, -9.219, 17.073], [-6.916, -6.958, 17.153], [-2.869, -4.669, 17.168], [-5.543, -4.669, 18.429], [-1.54, -2.411, 18.456], [-5.578, -0.131, 18.419], [-5.589, -9.251, 18.427], [-9.572, -6.985, 18.493], [-4.222, -2.409, 19.813], [-0.228, -0.145, 19.761], [-8.243, -9.254, 19.799], [-4.25, -6.968, 19.79], [-8.223, -4.669, 19.776], [-6.876, -2.398, 19.803], [-2.876, -0.15, 19.782], [-10.912, -9.238, 19.82], [-6.894, -6.973, 19.784], [-2.868, -4.686, 19.804], [-5.539, -4.686, 21.13], [-1.531, -2.378, 21.162], [-5.6, -0.136, 21.187], [-5.575, -9.264, 21.185], [-9.562, -6.974, 21.112], [-4.248, -2.419, 22.53], [-0.22, -0.158, 22.536], [-8.273, -9.221, 22.597], [-4.208, -6.949, 22.456], [-8.243, -4.691, 22.394], [-6.876, -2.468, 22.513], [-2.929, -0.165, 22.468], [-10.912, -9.199, 22.587], [-6.861, -6.93, 22.405], [-2.865, -4.657, 22.435]]}, "structure_relaxed_in_r2scan": {"lattice_angstrom": [[-8.027, 0.0, 0.0], [-4.013, -11.351, 0.0], [1.533, 0.372, 39.348]], "species": ["Ti", "Ti", "Ti", "Ti", "Ti", "Ga", "Ti", "Ga", "Ge", "Ga", "Ti", "Ti", "Ga", "Ti", "Ga", "Ge", "Ti", "Ti", "Ti", "Ti", "Ge", "Ti", "Ti", "Ge", "Ge", "Ge", "Ge", "Ti", "Ge", "Ge", "Ge", "Ge", "Ge", "Ge", "Ti", "Ge", "Ge", "Ge", "Ge", "Ge", "Ge", "Ge", "Ge", "Ge", "Ge", "Ge", "Ge", "Ge", "Ge", "Ge", "Ge", "Ge", "Ge", "Ge", "Ge", "Ge", "Ge", "Ge", "Ge", "Ge", "Ge", "Ge", "Ge", "Ge", "Ge", "Ge", "Ge", "Ge", "Ge", "Ge", "Ge", "Ge", "Ge", "Ge", "Ge", "Ge", "Ge", "Ge", "Ge", "Ge", "Ge", "Ge", "Ge", "Ge", "Ge", "Ge", "Ge", "Ge", "Ge", "Ge", "Ge", "Ge", "Ge", "Ge", "Ge", "Ge", "Ge", "Ge", "Ge", "Ge", "Ge", "Ge", "Ge", "Ge", "Ge", "Ge", "Ge", "Ge", "Ge", "Ge", "Ge", "Ge", "Ge", "Ge", "Ge", "Ti", "Ge", "Ge", "Ti", "Ge", "Ge", "Ti", "Ge", "Ge", "Ti", "Ti", "Ti", "Ti", "Ti", "Ti", "Ga", "Ti", "Ti", "Ti", "Ga", "Ga", "Ga", "Ga", "Ti", "Ti", "Ti", "Ti", "Ti", "Ga", "Ga", "Ga", "Ga", "Ga", "Ti", "Ti", "Ti", "Ti", "Ti", "Ti", "Ti", "Ti", "Ti", "Ti", "Ti", "Ti", "Ti", "Ti", "Ti", "Ga", "Ga", "Ga", "Ga", "Ga", "Ti", "Ti", "Ti", "Ti", "Ti", "Ga", "Ga", "Ga", "Ga", "Ga", "Ti", "Ti", "Ti", "Ti", "Ti"], "cartesian_positions_angstrom": [[-3.004, -7.197, -15.536], [-7.05, -5.1, -15.715], [-7.143, -0.491, -15.477], [-7.243, -9.745, -15.423], [-3.147, -2.597, -15.364], [-8.313, -7.44, -14.219], [-9.502, -4.931, -14.241], [-4.183, -4.974, -14.27], [-4.839, -10.15, -14.297], [-8.644, -2.446, -14.162], [-5.49, -7.555, -14.227], [-5.99, -2.884, -14.154], [-4.842, -0.32, -14.09], [-10.331, -9.338, -13.8], [-2.417, -0.629, -13.47], [-6.569, -5.39, -13.232], [-3.058, -6.637, -12.507], [-2.946, -3.218, -12.598], [-7.125, -9.47, -12.659], [-7.235, -0.497, -12.515], [-4.358, -8.833, -12.129], [-6.143, -7.066, -11.367], [-7.81, -3.759, -11.788], [-5.314, -2.278, -11.709], [-9.307, -10.383, -11.568], [-1.224, -1.712, -11.374], [-8.897, -7.739, -11.729], [-3.368, -0.52, -10.763], [-4.445, -11.166, -10.053], [-6.286, -9.544, -10.156], [-4.07, -5.801, -10.102], [-2.054, -4.302, -10.238], [-8.104, -5.829, -10.0], [-5.939, -4.15, -9.983], [-10.077, -12.055, -9.772], [-10.097, -8.861, -8.289], [-3.975, -1.252, -8.156], [-6.073, -8.39, -7.979], [-3.932, -7.156, -8.021], [-8.148, -1.433, -8.013], [-2.098, -2.92, -8.109], [-8.218, -7.194, -7.944], [-6.008, -2.779, -7.948], [-10.033, -9.932, -6.02], [-6.02, -9.932, -6.02], [-6.02, -4.257, -6.02], [-2.007, -4.257, -6.02], [-8.027, -5.676, -6.02], [-4.013, -5.676, -6.02], [-8.027, -11.351, -6.02], [-4.013, -11.351, -6.02], [-8.027, -7.095, -4.013], [-4.013, -7.095, -4.013], [-4.013, -1.419, -4.013], [-8.027, -1.419, -4.013], [-6.02, -2.838, -4.013], [-2.007, -2.838, -4.013], [-6.02, -8.514, -4.013], [-10.033, -8.514, -4.013], [-6.02, -4.257, -2.007], [-2.007, -4.257, -2.007], [-6.02, -9.932, -2.007], [-10.033, -9.932, -2.007], [-8.027, -11.351, -2.007], [-4.013, -11.351, -2.007], [-4.013, -5.676, -2.007], [-8.027, -5.676, -2.007], [-4.013, -1.419, 0.0], [-8.027, -1.419, 0.0], [-4.013, -7.095, 0.0], [-8.027, -7.095, 0.0], [-6.02, -8.514, 0.0], [-10.033, -8.514, 0.0], [-2.007, -2.838, 0.0], [-6.02, -2.838, 0.0], [-6.02, -9.932, 2.007], [-10.033, -9.932, 2.007], [-2.007, -4.257, 2.007], [-6.02, -4.257, 2.007], [-4.013, -5.676, 2.007], [-8.027, -5.676, 2.007], [-4.013, -11.351, 2.007], [-8.027, -11.351, 2.007], [-4.013, -7.095, 4.013], [-8.027, -7.095, 4.013], [-8.027, -1.419, 4.013], [-4.013, -1.419, 4.013], [-2.007, -2.838, 4.013], [-6.02, -2.838, 4.013], [-10.033, -8.514, 4.013], [-6.02, -8.514, 4.013], [-2.007, -4.257, 6.02], [-6.02, -4.257, 6.02], [-10.033, -9.932, 6.02], [-6.02, -9.932, 6.02], [-4.013, -11.351, 6.02], [-8.027, -11.351, 6.02], [-8.027, -5.676, 6.02], [-4.013, -5.676, 6.02], [-8.051, -1.518, 7.945], [-7.998, -7.129, 7.98], [-3.941, -7.11, 7.996], [-5.988, -2.879, 8.062], [-9.99, -8.546, 8.039], [-4.05, -1.389, 8.089], [-5.965, -8.497, 8.035], [-2.077, -2.867, 8.078], [-0.186, 0.025, 9.785], [-8.15, -5.752, 9.977], [-5.812, -4.405, 10.006], [-10.117, -9.953, 10.076], [-3.779, -5.77, 10.041], [-6.182, -9.721, 10.13], [-3.993, -0.008, 10.17], [-1.905, -3.866, 10.352], [-7.58, -3.874, 11.685], [-4.49, -7.308, 11.886], [-7.784, -1.258, 11.961], [-4.148, -10.026, 11.989], [-5.42, -2.272, 12.142], [-10.043, -8.381, 12.133], [-10.122, -5.796, 12.237], [-7.464, -6.535, 12.32], [-2.757, -0.505, 12.38], [-6.398, -8.999, 12.721], [-9.464, -11.069, 12.731], [-5.259, -4.758, 12.962], [-1.67, -2.864, 12.903], [-8.552, -8.277, 14.201], [-0.737, -0.271, 14.234], [-6.971, -2.61, 14.327], [-4.05, -2.068, 14.333], [-8.263, -4.958, 14.327], [-3.722, -7.093, 14.33], [-2.957, -4.549, 14.462], [-10.999, -9.624, 14.437], [-6.321, -6.819, 14.601], [-7.449, -10.731, 14.546], [-5.546, -9.178, 15.617], [-5.689, -0.224, 15.69], [-5.464, -4.531, 15.726], [-1.513, -2.446, 15.77], [-9.592, -6.822, 16.016], [-4.216, -2.356, 17.075], [-0.233, -0.129, 17.011], [-8.273, -9.216, 16.978], [-4.272, -6.903, 17.052], [-8.214, -4.638, 17.092], [-6.877, -2.404, 17.093], [-2.865, -0.128, 17.024], [-10.96, -9.166, 17.065], [-6.929, -6.923, 17.147], [-2.873, -4.636, 17.162], [-5.546, -4.63, 18.401], [-1.506, -2.371, 18.406], [-5.601, -0.096, 18.384], [-5.576, -9.198, 18.415], [-9.583, -6.962, 18.424], [-4.228, -2.37, 19.774], [-0.25, -0.118, 19.774], [-8.276, -9.194, 19.786], [-4.232, -6.93, 19.768], [-8.23, -4.644, 19.783], [-6.881, -2.36, 19.79], [-2.899, -0.101, 19.736], [-10.938, -9.213, 19.802], [-6.89, -6.942, 19.794], [-2.862, -4.647, 19.794], [-5.53, -4.65, 21.13], [-1.54, -2.344, 21.136], [-5.593, -0.085, 21.152], [-5.6, -9.24, 21.151], [-9.55, -6.944, 21.176], [-4.26, -2.39, 22.484], [-0.226, -0.122, 22.556], [-8.275, -9.203, 22.606], [-4.211, -6.922, 22.455], [-8.23, -4.645, 22.449], [-6.894, -2.409, 22.474], [-2.917, -0.146, 22.43], [-10.904, -9.159, 22.542], [-6.878, -6.941, 22.452], [-2.857, -4.626, 22.429]]}}, {"contact_face": "(10-10)", "contact_strains_percent": [-1.4, -5.9], "area_angstrom2": 91.1, "formula": "Ga24Ge112Ti60", "electron_barrier_eV": 0.46, "hole_barrier_eV": 0.19, "interface_energy_J_per_m2": 0.45, "k_mesh": [4, 2, 1], "largest_force_eV_per_angstrom": 0.106, "relaxation_settled": true, "thickest_mixed_layer_angstrom": 3.4, "contact_atoms": 84, "contact_atoms_over_3.6_angstrom_from_the_semiconductors": 44, "structure_from_the_learned_potential": {"lattice_angstrom": [[4.013, 5.676, 0.0], [-12.04, 5.676, 0.0], [-3.089, 0.744, 41.317]], "species": ["Ga", "Ga", "Ti", "Ti", "Ti", "Ti", "Ga", "Ga", "Ga", "Ga", "Ti", "Ti", "Ga", "Ga", "Ti", "Ti", "Ge", "Ti", "Ti", "Ti", "Ti", "Ti", "Ti", "Ge", "Ge", "Ge", "Ge", "Ge", "Ge", "Ge", "Ti", "Ti", "Ge", "Ti", "Ge", "Ti", "Ge", "Ge", "Ge", "Ge", "Ge", "Ge", "Ge", "Ge", "Ge", "Ge", "Ge", "Ge", "Ge", "Ge", "Ge", "Ge", "Ge", "Ge", "Ge", "Ge", "Ge", "Ge", "Ge", "Ge", "Ge", "Ge", "Ge", "Ge", "Ge", "Ge", "Ge", "Ge", "Ge", "Ge", "Ge", "Ge", "Ge", "Ge", "Ge", "Ge", "Ge", "Ge", "Ge", "Ge", "Ge", "Ge", "Ge", "Ge", "Ge", "Ge", "Ge", "Ge", "Ge", "Ge", "Ge", "Ge", "Ge", "Ge", "Ge", "Ge", "Ge", "Ge", "Ge", "Ge", "Ge", "Ge", "Ge", "Ge", "Ge", "Ge", "Ge", "Ge", "Ge", "Ge", "Ge", "Ge", "Ge", "Ge", "Ge", "Ge", "Ge", "Ge", "Ge", "Ge", "Ge", "Ge", "Ge", "Ge", "Ge", "Ge", "Ge", "Ge", "Ge", "Ge", "Ge", "Ti", "Ge", "Ti", "Ge", "Ti", "Ge", "Ge", "Ge", "Ge", "Ti", "Ti", "Ti", "Ti", "Ti", "Ti", "Ti", "Ge", "Ga", "Ga", "Ga", "Ga", "Ti", "Ti", "Ti", "Ti", "Ti", "Ti", "Ti", "Ti", "Ga", "Ga", "Ga", "Ga", "Ti", "Ti", "Ti", "Ti", "Ti", "Ti", "Ti", "Ti", "Ga", "Ga", "Ga", "Ga", "Ti", "Ti", "Ti", "Ti", "Ti", "Ti", "Ti", "Ti", "Ga", "Ga", "Ga", "Ga", "Ti", "Ti", "Ti", "Ti", "Ti", "Ti", "Ti", "Ti"], "cartesian_positions_angstrom": [[-1.247, 1.604, -18.488], [-7.283, 4.425, -18.236], [1.226, 2.173, -18.278], [0.258, 6.655, -18.183], [-5.761, 9.284, -18.128], [-4.808, 5.237, -18.095], [-8.33, 8.786, -18.088], [-2.226, 5.797, -18.068], [0.958, 4.464, -17.1], [-10.149, 5.738, -16.888], [-7.726, 6.544, -16.85], [-2.688, 8.05, -16.822], [-4.221, 3.192, -16.727], [-5.224, 7.306, -16.649], [-1.485, 3.52, -16.748], [3.403, 5.539, -16.668], [-2.594, 1.314, -15.803], [-9.802, 8.164, -15.701], [-0.973, 6.138, -15.501], [-7.15, 8.993, -15.442], [-3.648, 5.606, -15.209], [-4.607, 9.694, -15.169], [-6.106, 4.792, -15.138], [0.407, 3.872, -14.685], [-2.688, 7.866, -14.264], [-10.73, 5.744, -14.244], [-8.127, 6.633, -14.232], [2.933, 4.678, -14.177], [-1.96, 4.098, -14.209], [-5.589, 7.244, -14.036], [-4.106, 2.693, -14.009], [-0.913, 1.64, -13.878], [0.751, 6.056, -13.28], [-10.042, 8.069, -12.909], [-4.012, 4.78, -12.424], [-1.706, 6.132, -12.427], [-7.953, 4.58, -12.316], [-5.882, 8.697, -12.038], [-5.953, 3.126, -11.972], [-8.2, 9.582, -11.863], [-2.198, 2.941, -11.846], [0.143, 3.982, -11.793], [-10.077, 7.245, -10.343], [-8.048, 5.841, -10.156], [-4.045, 5.744, -10.097], [-7.991, 11.333, -10.096], [-5.996, 7.218, -10.048], [-1.972, 7.117, -9.969], [-2.003, 1.36, -9.932], [0.03, 5.613, -9.9], [-10.02, 8.439, -8.125], [-8.036, 4.346, -8.122], [-3.991, 4.277, -8.074], [-8.048, 9.943, -8.047], [-6.013, 8.563, -8.008], [-6.034, 2.898, -8.004], [-2.01, 2.825, -7.99], [0.014, 4.181, -7.938], [-6.02, 7.095, -6.02], [-2.007, 7.095, -6.02], [-10.033, 7.095, -6.02], [-2.007, 1.419, -6.02], [-8.027, 5.676, -6.02], [-4.013, 5.676, -6.02], [0.0, 0.0, -6.02], [0.0, 5.676, -6.02], [-8.027, 4.257, -4.013], [-4.013, 4.257, -4.013], [-8.027, 9.932, -4.013], [0.0, 4.257, -4.013], [-6.02, 8.514, -4.013], [-6.02, 2.838, -4.013], [2.007, 2.838, -4.013], [-2.007, 2.838, -4.013], [-6.02, 7.095, -2.007], [-2.007, 7.095, -2.007], [-10.033, 7.095, -2.007], [-2.007, 1.419, -2.007], [-8.027, 5.676, -2.007], [-4.013, 5.676, -2.007], [0.0, 0.0, -2.007], [0.0, 5.676, -2.007], [-8.027, 4.257, 0.0], [-4.013, 4.257, 0.0], [-8.027, 9.932, 0.0], [0.0, 4.257, 0.0], [-6.02, 8.514, 0.0], [-6.02, 2.838, 0.0], [2.007, 2.838, 0.0], [-2.007, 2.838, 0.0], [-6.02, 7.095, 2.007], [-2.007, 7.095, 2.007], [-10.033, 7.095, 2.007], [-2.007, 1.419, 2.007], [-8.027, 5.676, 2.007], [-4.013, 5.676, 2.007], [0.0, 0.0, 2.007], [0.0, 5.676, 2.007], [-8.027, 4.257, 4.013], [-4.013, 4.257, 4.013], [-8.027, 9.932, 4.013], [0.0, 4.257, 4.013], [-6.02, 8.514, 4.013], [-6.02, 2.838, 4.013], [2.007, 2.838, 4.013], [-2.007, 2.838, 4.013], [-6.02, 7.095, 6.02], [-2.007, 7.095, 6.02], [-10.033, 7.095, 6.02], [-2.007, 1.419, 6.02], [-8.027, 5.676, 6.02], [-4.013, 5.676, 6.02], [0.0, 0.0, 6.02], [0.0, 5.676, 6.02], [-4.036, 4.188, 7.925], [-6.024, 8.585, 7.94], [-0.021, 4.259, 8.019], [-2.016, 2.798, 8.072], [-8.053, 9.979, 8.086], [-8.024, 4.296, 8.072], [-2.042, 8.491, 8.075], [-10.055, 8.511, 8.113], [-6.008, 7.026, 9.799], [-3.9, 5.613, 9.883], [-8.198, 5.826, 10.036], [0.105, 5.548, 10.12], [-1.994, 1.41, 10.175], [-8.005, 11.363, 10.179], [-1.435, 7.634, 10.342], [-10.153, 7.523, 10.437], [-5.572, 8.752, 11.47], [-1.965, 5.344, 11.666], [-4.505, 3.888, 11.643], [-10.063, 5.419, 12.009], [0.363, 3.74, 12.213], [-5.103, 6.408, 12.362], [-2.089, 2.76, 12.328], [-8.564, 10.265, 12.476], [-2.83, 7.651, 12.524], [-7.638, 5.89, 12.597], [-9.679, 7.94, 13.287], [1.377, 5.996, 13.519], [-0.07, 1.323, 13.632], [-7.046, 8.429, 13.706], [-4.536, 9.117, 13.807], [-6.053, 4.138, 13.87], [-3.499, 4.774, 13.911], [-1.047, 5.472, 14.084], [-10.372, 5.235, 14.836], [-4.305, 2.344, 15.046], [-5.33, 6.634, 15.074], [0.725, 3.666, 15.062], [-1.816, 2.92, 15.087], [3.176, 4.507, 15.095], [-7.917, 5.999, 15.107], [-2.805, 7.308, 15.159], [-5.866, 8.834, 16.383], [-10.847, 7.239, 16.406], [0.202, 5.866, 16.416], [-4.803, 4.458, 16.451], [-7.346, 3.82, 16.447], [-8.357, 8.076, 16.512], [-1.309, 0.885, 16.536], [-2.321, 5.129, 16.56], [-6.566, 6.29, 17.752], [-7.615, 10.496, 17.812], [-0.551, 3.37, 17.777], [-1.578, 7.663, 17.752], [-9.071, 5.582, 17.767], [1.924, 4.09, 17.807], [-3.039, 2.68, 17.776], [-4.087, 6.991, 17.746], [-4.836, 4.534, 19.084], [-5.82, 8.737, 19.06], [-10.847, 7.308, 19.085], [0.195, 5.849, 19.071], [-7.336, 3.806, 19.104], [-8.33, 8.013, 19.15], [-1.314, 0.886, 19.144], [-2.322, 5.207, 19.129], [-5.316, 6.645, 20.522], [-10.327, 5.175, 20.452], [0.7, 3.744, 20.526], [-4.328, 2.354, 20.326], [-7.822, 5.903, 20.541], [-8.827, 10.126, 20.536], [-1.818, 3.051, 20.438], [-2.82, 7.354, 20.479], [-7.054, 8.359, 21.828], [-0.064, 1.248, 21.774], [-1.062, 5.552, 21.744], [-6.067, 4.181, 21.838], [-9.607, 7.66, 21.815], [1.44, 6.215, 21.8], [-3.556, 4.855, 21.792], [-4.539, 9.13, 21.835]]}, "structure_relaxed_in_r2scan": {"lattice_angstrom": [[4.013, 5.676, 0.0], [-12.04, 5.676, 0.0], [-3.091, 0.724, 41.288]], "species": ["Ga", "Ga", "Ti", "Ti", "Ti", "Ti", "Ga", "Ga", "Ga", "Ga", "Ti", "Ti", "Ga", "Ga", "Ti", "Ti", "Ge", "Ti", "Ti", "Ti", "Ti", "Ti", "Ti", "Ge", "Ge", "Ge", "Ge", "Ge", "Ge", "Ge", "Ti", "Ti", "Ge", "Ti", "Ge", "Ti", "Ge", "Ge", "Ge", "Ge", "Ge", "Ge", "Ge", "Ge", "Ge", "Ge", "Ge", "Ge", "Ge", "Ge", "Ge", "Ge", "Ge", "Ge", "Ge", "Ge", "Ge", "Ge", "Ge", "Ge", "Ge", "Ge", "Ge", "Ge", "Ge", "Ge", "Ge", "Ge", "Ge", "Ge", "Ge", "Ge", "Ge", "Ge", "Ge", "Ge", "Ge", "Ge", "Ge", "Ge", "Ge", "Ge", "Ge", "Ge", "Ge", "Ge", "Ge", "Ge", "Ge", "Ge", "Ge", "Ge", "Ge", "Ge", "Ge", "Ge", "Ge", "Ge", "Ge", "Ge", "Ge", "Ge", "Ge", "Ge", "Ge", "Ge", "Ge", "Ge", "Ge", "Ge", "Ge", "Ge", "Ge", "Ge", "Ge", "Ge", "Ge", "Ge", "Ge", "Ge", "Ge", "Ge", "Ge", "Ge", "Ge", "Ge", "Ge", "Ge", "Ge", "Ge", "Ge", "Ti", "Ge", "Ti", "Ge", "Ti", "Ge", "Ge", "Ge", "Ge", "Ti", "Ti", "Ti", "Ti", "Ti", "Ti", "Ti", "Ge", "Ga", "Ga", "Ga", "Ga", "Ti", "Ti", "Ti", "Ti", "Ti", "Ti", "Ti", "Ti", "Ga", "Ga", "Ga", "Ga", "Ti", "Ti", "Ti", "Ti", "Ti", "Ti", "Ti", "Ti", "Ga", "Ga", "Ga", "Ga", "Ti", "Ti", "Ti", "Ti", "Ti", "Ti", "Ti", "Ti", "Ga", "Ga", "Ga", "Ga", "Ti", "Ti", "Ti", "Ti", "Ti", "Ti", "Ti", "Ti"], "cartesian_positions_angstrom": [[-1.221, 1.593, -18.492], [-7.25, 4.425, -18.212], [1.252, 2.155, -18.24], [0.292, 6.67, -18.19], [-5.722, 9.298, -18.122], [-4.78, 5.248, -18.068], [-8.309, 8.783, -18.093], [-2.204, 5.812, -18.126], [0.947, 4.464, -17.144], [-10.152, 5.728, -16.846], [-7.721, 6.547, -16.833], [-2.693, 8.002, -16.839], [-4.23, 3.199, -16.688], [-5.209, 7.309, -16.631], [-1.496, 3.565, -16.846], [3.376, 5.49, -16.687], [-2.553, 1.386, -15.826], [-9.773, 8.173, -15.706], [-0.917, 6.148, -15.514], [-7.135, 9.018, -15.444], [-3.66, 5.607, -15.125], [-4.597, 9.692, -15.152], [-6.122, 4.764, -15.047], [0.401, 3.86, -14.767], [-2.655, 7.854, -14.281], [-10.716, 5.742, -14.182], [-8.117, 6.644, -14.226], [2.93, 4.654, -14.153], [-1.951, 4.06, -14.305], [-5.595, 7.264, -14.004], [-4.094, 2.694, -13.931], [-0.882, 1.657, -13.909], [0.798, 6.053, -13.302], [-10.058, 8.06, -12.895], [-3.991, 4.75, -12.347], [-1.639, 6.06, -12.426], [-7.913, 4.429, -12.252], [-5.89, 8.631, -11.967], [-5.902, 3.009, -11.944], [-8.186, 9.522, -11.809], [-2.126, 2.949, -11.87], [0.179, 3.989, -11.777], [-10.067, 7.222, -10.318], [-8.056, 5.787, -10.151], [-4.085, 5.722, -10.037], [-8.004, 11.339, -10.097], [-6.04, 7.181, -9.974], [-2.022, 7.078, -9.927], [-2.021, 1.39, -9.95], [0.011, 5.626, -9.9], [-10.028, 8.442, -8.116], [-8.051, 4.331, -8.108], [-4.001, 4.25, -8.043], [-8.069, 9.955, -8.043], [-6.037, 8.57, -7.983], [-6.045, 2.894, -7.992], [-2.012, 2.822, -7.987], [0.007, 4.192, -7.942], [-6.02, 7.095, -6.02], [-2.007, 7.095, -6.02], [-10.033, 7.095, -6.02], [-2.007, 1.419, -6.02], [-8.027, 5.676, -6.02], [-4.013, 5.676, -6.02], [0.0, 0.0, -6.02], [0.0, 5.676, -6.02], [-8.027, 4.257, -4.013], [-4.013, 4.257, -4.013], [-8.027, 9.932, -4.013], [0.0, 4.257, -4.013], [-6.02, 8.514, -4.013], [-6.02, 2.838, -4.013], [2.007, 2.838, -4.013], [-2.007, 2.838, -4.013], [-6.02, 7.095, -2.007], [-2.007, 7.095, -2.007], [-10.033, 7.095, -2.007], [-2.007, 1.419, -2.007], [-8.027, 5.676, -2.007], [-4.013, 5.676, -2.007], [0.0, 0.0, -2.007], [0.0, 5.676, -2.007], [-8.027, 4.257, 0.0], [-4.013, 4.257, 0.0], [-8.027, 9.932, 0.0], [0.0, 4.257, 0.0], [-6.02, 8.514, 0.0], [-6.02, 2.838, 0.0], [2.007, 2.838, 0.0], [-2.007, 2.838, 0.0], [-6.02, 7.095, 2.007], [-2.007, 7.095, 2.007], [-10.033, 7.095, 2.007], [-2.007, 1.419, 2.007], [-8.027, 5.676, 2.007], [-4.013, 5.676, 2.007], [0.0, 0.0, 2.007], [0.0, 5.676, 2.007], [-8.027, 4.257, 4.013], [-4.013, 4.257, 4.013], [-8.027, 9.932, 4.013], [0.0, 4.257, 4.013], [-6.02, 8.514, 4.013], [-6.02, 2.838, 4.013], [2.007, 2.838, 4.013], [-2.007, 2.838, 4.013], [-6.02, 7.095, 6.02], [-2.007, 7.095, 6.02], [-10.033, 7.095, 6.02], [-2.007, 1.419, 6.02], [-8.027, 5.676, 6.02], [-4.013, 5.676, 6.02], [0.0, 0.0, 6.02], [0.0, 5.676, 6.02], [-4.031, 4.203, 7.941], [-6.01, 8.601, 7.917], [-0.022, 4.262, 8.012], [-2.018, 2.805, 8.07], [-8.036, 9.989, 8.077], [-8.019, 4.307, 8.072], [-2.035, 8.507, 8.059], [-10.042, 8.521, 8.105], [-6.032, 7.06, 9.77], [-3.942, 5.634, 9.892], [-8.188, 5.845, 10.037], [0.104, 5.6, 10.074], [-1.959, 1.417, 10.16], [-7.946, 11.395, 10.139], [-1.447, 7.6, 10.303], [-10.126, 7.534, 10.42], [-5.648, 8.777, 11.458], [-1.99, 5.284, 11.665], [-4.596, 3.895, 11.581], [-10.052, 5.446, 12.079], [0.3, 3.764, 12.171], [-5.102, 6.422, 12.305], [-2.084, 2.712, 12.353], [-8.514, 10.292, 12.424], [-2.809, 7.63, 12.512], [-7.589, 5.797, 12.555], [-9.724, 8.046, 13.163], [1.406, 5.938, 13.513], [-0.041, 1.341, 13.73], [-7.077, 8.396, 13.722], [-4.541, 9.095, 13.794], [-6.038, 4.109, 13.887], [-3.521, 4.732, 13.856], [-1.049, 5.467, 14.089], [-10.377, 5.18, 14.876], [-4.298, 2.325, 15.016], [-5.328, 6.607, 15.033], [0.725, 3.648, 15.036], [-1.81, 2.913, 15.035], [3.167, 4.443, 15.075], [-7.949, 5.971, 15.071], [-2.796, 7.284, 15.137], [-5.848, 8.774, 16.379], [-10.803, 7.236, 16.386], [0.209, 5.843, 16.386], [-4.806, 4.45, 16.415], [-7.34, 3.797, 16.436], [-8.328, 8.042, 16.525], [-1.294, 0.868, 16.493], [-2.319, 5.104, 16.543], [-6.557, 6.27, 17.753], [-7.582, 10.484, 17.776], [-0.541, 3.349, 17.758], [-1.558, 7.639, 17.747], [-9.078, 5.555, 17.741], [1.945, 4.067, 17.77], [-3.042, 2.653, 17.751], [-4.069, 6.956, 17.74], [-4.828, 4.506, 19.056], [-5.804, 8.725, 19.052], [-10.831, 7.291, 19.067], [0.213, 5.814, 19.04], [-7.322, 3.788, 19.078], [-8.315, 7.998, 19.135], [-1.297, 0.869, 19.112], [-2.313, 5.174, 19.103], [-5.32, 6.618, 20.47], [-10.328, 5.162, 20.444], [0.715, 3.724, 20.501], [-4.318, 2.32, 20.292], [-7.826, 5.882, 20.529], [-8.819, 10.112, 20.512], [-1.805, 3.021, 20.429], [-2.817, 7.326, 20.45], [-7.045, 8.346, 21.815], [-0.036, 1.239, 21.774], [-1.05, 5.53, 21.693], [-6.067, 4.156, 21.78], [-9.598, 7.645, 21.813], [1.452, 6.195, 21.778], [-3.55, 4.818, 21.74], [-4.537, 9.092, 21.819]]}}], "notes_on_the_results": {"notes": ["at electron barriers under 0.28 eV the Fermi level is inside r²SCAN's own conduction band, whose electrons may hold the barrier up", "in all of its cells the two crystals have mixed, so the interface isn't abrupt: the barrier there is that of the mixed layer found, and not of the contact's own crystal and face, and the interface energy includes the heat of that reaction, as far as this thin cell and short search let it go", "the search could add or remove atoms at the chemical potentials given, as if from a reservoir, and the interface energy includes what that gained; had the two crystals been their only source, with pure elements left over, the same cells would give 0.78 J/m², or less if those elements reacted in turn"]}, "run_times": ["structure search with the learned potential PET-MAD, 3 runs (183 to 196 atoms): 758 to 1,066 s each on 16 vCPUs (AMD EPYC).", "r²SCAN relaxation in our DFT code, 3 runs (183 to 196 atoms): 287 to 343 s each on 60 vCPUs (AMD EPYC, Intel Xeon).", "r²SCAN single point in our DFT code (184 atoms): 747 s on 60 vCPUs (Intel Xeon).", "r²SCAN single point in our DFT code, 2 runs (183 to 196 atoms): 121 to 191 s each on 60 vCPUs (AMD EPYC)."]}